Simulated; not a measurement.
{"formula": "Rb3Ac2UTe6", "space_group": "C2/m", "property": "relaxed structure and formation energy", "method": {"name": "r²SCAN+rVV10", "program": "dft", "known_error": "On compounds of Pa to Cm in our tests, with or without rVV10, it missed over 50 measured formation enthalpies by 0.07 to 0.08 eV per atom and 147 volumes by 2.2% on average."}, "notes": ["A learned potential took the relaxation's first steps, and DFT finished it. No distortion of lower symmetry was looked for, except any that an order of spins or orbitals brings, so the crystal may be unstable against one.", "The values with spin–orbit coupling rest on a further run, with no atom moved and the spins started along c. All the others leave it out. With Pa to Cm we haven't tested the coupling's effect on the formation energy against measurement, and it can differ much between functionals and between programs.", "The hull is built from a list of measured and predicted phases of these elements, in the same method. Most of those were relaxed by a learned potential and then loosely by DFT, which in a few left the potential's cell as it was.", "In our tests the cohesive energies of Th to Cm missed by up to 1 eV per atom.", "A label such as Rb1 counts that element's sites, in the structure's order.", "The formation energy is relative to bcc Rb, fcc Ac, α-U and trigonal Te.", "Our list of phases has no other structure of this formula, so none was compared.", "A partly filled 5f shell has several states in r²SCAN, and a calculation can end in one that is up to 0.1 eV per atom above the lowest, with another gap and another ranking of the magnetic orders.", "The moments on uranium are the spins alone, without the orbital moment, which opposes the spin and is usually as large or larger. The real moments on uranium, and their order, may be quite different, or they may vanish.", "Actinium and uranium have no stable isotopes, so this crystal is radioactive.", "With moments on an open 5f shell, the gap in r²SCAN+rVV10 was typically one to two thirds of HSE06's in our tests, both without spin–orbit coupling, which may narrow them.", "With spin–orbit coupling a gap in r²SCAN+rVV10 is usually too narrow, so it needn't be nearer the real one than the gap without.", "r²SCAN+rVV10 can choose the wrong magnetic order, or give one to a crystal that really has none."], "caution": "Some of these results are doubtful; see the notes after them.", "values": {"formation_energy_eV_per_atom": -1.586, "energy_above_hull_meV_per_atom": 4, "cohesive_energy_eV_per_atom": 4.19, "band_gap_eV": 0.64, "gap_is_direct": false, "least_direct_gap_eV": 0.66, "density_g_per_cm3": 5.69, "volume_Å3_per_atom": 41.72, "magnetic_order": "ferromagnetic", "kind_of_order_is_decided_in_this_method": false, "net_moment_μB_per_formula_unit": 3.0, "formation_energy_with_spin_orbit_eV_per_atom": -1.568, "band_gap_with_spin_orbit_eV": 0.45, "dimensions_of_bonding": 3, "is_polar": false, "nearest_neighbours_Å": {"U–Te": 3.22, "Ac–Te": 3.33, "Rb–Te": 3.64}, "neighbours": {"Rb1": "6 Te (4 at 3.64 and 2 at 3.73 Å) [RbTe₆ octahedron, angles 79 to 101°]", "Rb2": "6 Te (2 at 3.64, 2 at 3.66 and 2 at 3.71 Å) [RbTe₆ octahedron, angles 79 to 100°]", "Ac": "6 Te (4 at 3.33 and 2 at 3.34 Å) [AcTe₆ octahedron, angles 84 to 94°]", "U": "6 Te at 3.22 Å [UTe₆ octahedron]", "Te1": "1 U at 3.22 Å, 2 Ac at 3.33 Å and 3 Rb (2 at 3.66 and 1 at 3.73 Å)", "Te2": "1 U at 3.22 Å, 2 Ac at 3.33 and 3.34 Å and 3 Rb (2 at 3.64 and 1 at 3.71 Å)"}, "lowest_mixture_of_other_formulas": [{"formula": "RbAcTe2", "space_group": "R-3m", "share_of_atoms": 0.667, "formation_energy_eV_per_atom": -1.763, "structure_is_by_analogy": true}, {"formula": "RbUTe2", "space_group": "R-3m", "share_of_atoms": 0.333, "formation_energy_eV_per_atom": -1.246, "structure_is_from": "Alexandria"}], "energy_above_that_mixture_meV_per_atom": 4}, "structure": {"cell": {"a": 8.276, "b": 14.336, "c": 8.879, "beta": 108.13}, "sites": [["Rb", "2a", 0, 0, 0], ["Rb", "4g", 0, 0.3305, 0], ["Ac", "4h", 0, 0.1663, 0.5], ["U", "2d", 0, 0.5, 0.5], ["Te", "4i", 0.2492, 0, 0.7144], ["Te", "8j", 0.2324, 0.3386, 0.7134]], "relaxed_in": "r²SCAN+rVV10", "before_relaxation": {"source": "a calculated one from the Alexandria database", "space_group": "C2/m", "cell": {"a": 8.316, "b": 14.405, "c": 9.018, "beta": 107.93}, "sites": [["Rb", "2a", 0, 0, 0], ["Rb", "4g", 0, 0.3308, 0], ["Ac", "4h", 0, 0.1663, 0.5], ["U", "2d", 0, 0.5, 0.5], ["Te", "4i", 0.2496, 0, 0.7098], ["Te", "8j", 0.23, 0.3396, 0.709]]}}, "notes_on_the_results": {"notes": ["Through its 6 Te, Ac shares edges with 3 Ac and 3 U. Through its 6 Te, U shares edges with 6 Ac. That count leaves out Rb.", "The magnetic order is undecided, since the lowest states are too close to rank with confidence. The spins lie 8.3 Å or more apart and hardly couple, so they would be paramagnetic at all but the lowest temperatures.", "The gap depends on the order: in r²SCAN+rVV10 and on the same k-points, another state, with opposed spins and no net moment, has a gap that is 0.09 eV wider.", "The band gap is indirect, from a point near k = (0.67, 0, −0.53) to the zone-boundary point k = (0, 1, 0). Both edges of the gap belong to the majority spin. The least direct gap within one spin lies at the zone-boundary point k = (0, 1, 0). Here k is in the reciprocal axes of the conventional cell.", "Spin–orbit coupling changes the gap by at most a third, and on average narrows the direct gaps by under a third of the least one, so the bands are taken not to be inverted by it.", "A run with spin–orbit coupling can settle in several states, so it was started both afresh and from the saved density of a run without the coupling. The start from the density gives the values with the coupling, since it ended 27 meV per uranium atom below the fresh start, which had a gap of 0.50 eV. These starts can't rule out a still lower state. Each run that read the density was on the DFT code, and its time includes a repeat of the run that saved it."]}, "run_times": {"relaxation_and_ground_state": ["The learned potential PET-OMat, first guess at the structure, which DFT may not use (12 atoms): 11 s on 4 vCPUs (AMD EPYC).", "r²SCAN+rVV10 single point, 4 runs (12 atoms): from 56 s (3×3×3 k-mesh, light settings) to 7.4 min (3×3×3 k-mesh, spin-polarised) on 4 vCPUs, summing to 21 min.", "r²SCAN+rVV10 single point, 8 runs (spin-polarised): from 1.7 min (12 atoms, 36 k-points, light settings) to 6.6 min (24 atoms, 18 k-points, light settings) on 16 vCPUs, summing to 28 min.", "r²SCAN+rVV10 relaxation, 4 runs (spin-polarised): from 4.0 min (12 atoms, 96 k-points, 2 steps) to 31 min (24 atoms, 48 k-points, 2 steps) on 16 vCPUs (Intel Xeon), summing to 47 min.", "r²SCAN+rVV10 single point with band energies, 4 runs (12 atoms, spin-polarised): from 73 s (3×3×3 k-mesh, bands at 14 k-points) to 3.8 min (96 k-points, bands at 98 k-points) on 16 vCPUs, summing to 9.2 min.", "r²SCAN+rVV10+SOC single point with band energies, 4 runs (12 atoms, 3×3×3 k-mesh): from 4.9 min (bands at 14 k-points) to 20 min (with a search for the band edges over many further k-points) on 16 vCPUs (Intel Xeon), summing to 51 min.", "Together these used 38 vCPU-hours."]}}